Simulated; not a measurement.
{"formula": "In2O3", "space_group": "R-3c", "property": "point defect", "of": {"defect": "S on O's site"}, "method": {"name": "HSE06 supercell at one k-point, with the atoms held where r²SCAN left them after a search in PBEsol, and corrected for its size", "program": "VASP 6.6.1, with our DFT code for the band gap and the permittivities, and pydefect 0.10.1 for the correction", "known_error": "This sort of defect wasn't checked systematically, but donors' levels deeper than 0.1 eV were 0.3 eV from measured ones on average, and anion vacancies' 0.5 eV."}, "notes": ["Charges from +4 to −2 were calculated, in a supercell of 60 atoms whose images lie 9.7 Å apart. There, at one mean-value k-point, away from Γ, VASP relaxed 22 defect structures with PBEsol, and then, with r²SCAN, the best at each charge that the defect held. A relaxation stops, often at its first step in the second functional, once it is predicted to gain under 4 meV more in the first or 8 meV in the second, and that gain is counted. One that runs out of steps may have up to 50 meV left. The size correction (after Kumagai and Oba) uses a static permittivity of 11.1 to 14.0 by axis.", "VASP then ran HSE06 on six of the defect's structures and on the perfect cell, with the atoms held. Those are the states that were stable in r²SCAN or might become so, and the hybrid hasn't tested any other charge. The valence-band top is the perfect cell's highest level, moved by r²SCAN's step from its k-point to the true top, and the gap of 2.7 eV is HSE06's by our DFT code.", "No charge more positive than +4 was calculated, though it may reach one, so a level may be missing. An electron that might trap itself beside it wasn't sought. Only the nearest neighbours are listed, so longer bonds may be left out.", "The remaining notes are on the crystal's structure and ground state.", "The measured crystal that matches it was made under high pressure, and may be only metastable at normal pressure.", "A real form can lie above another if it is made at high pressure or temperature. DFT can also misrank two forms, as r²SCAN puts rutile above anatase, and hcp Co above bcc.", "The gap of an oxide of Zn, Cd, In or tetravalent Sn in r²SCAN is often half the real one."], "caution": "Some of these results are doubtful; see the notes after them.", "structure": {"cell": {"a": 5.508, "c": 14.561}, "sites": [["In", "12c", 0, 0, 0.143], ["O", "18e", 0.2966, 0, 0.25]], "relaxed_in": "r²SCAN", "starting_structure": "a measured one from the Crystallography Open Database"}, "values": {"host_band_gap_eV": 2.74, "stable_charges": [4, 2, 0], "further_charges_may_be_stable": true, "transition_levels": [{"charges": "+4/+2", "above_valence_band_eV": 1.14, "below_conduction_band_eV": 1.59}, {"charges": "+2/0", "above_valence_band_eV": 1.36, "below_conduction_band_eV": 1.38}]}, "ground_state": {"method": "r²SCAN", "program": "our DFT code", "energy_above_hull_meV_per_atom": 21, "magnetic_order": "none"}, "notes_on_the_results": {"notes": ["As the Fermi level rises through the gap, the defect's charge goes from +4 to +2, then 0. (+4/+2) lies 1.14 eV above the valence-band top and 1.59 eV below the conduction-band bottom. It takes more than one electron at once (negative U), and there the charge +3 lies 0.83 eV higher. (+2/0) lies 1.36 eV above the valence-band top and 1.38 eV below the conduction-band bottom. It takes more than one electron at once (negative U), and there the charge +1 lies 0.54 eV higher. No negative state was found to be stable in the gap.", "Counting from the valence-band top, the study from r²SCAN's energies, in the same gap, has (+4/+2) at 1.07 eV; (+2/0) at 1.31 eV.", "At a charge of 0, it has 4 In at 2.34 to 2.48 Å, where O had 4 In at 2.13 to 2.26 Å. At a charge of +2, it has 1 O at 1.70 Å, where O had 4 In at 2.13 to 2.26 Å (of which 4 In are now 2.36 to 3.35 Å away), and lies 1.0 Å off the site. At a charge of +4, it has 2 O at 1.61 Å, where O had 4 In at 2.13 to 2.26 Å (of which 4 In are now 2.54 to 3.75 Å away), and lies 1.4 Å off the site, and one O atom has moved 0.8 Å towards the defect's site.", "At a charge of +4, HSE06 leaves a force of 0.9 eV/Å, net of any in the perfect cell, on an atom, so that state might gain up to some tenths of an eV by relaxing.", "HSE06 often makes so wide a gap too narrow, by a few tenths of an eV or, in the widest, by over 2 eV, so levels may lie further from one edge or both than is given, and one just inside the true gap may be missed.", "The remaining notes are on the crystal's structure and ground state.", "The crystal lies 21 meV per atom above another structure of this formula, a measured one (COD 2310009) in space group Ia-3."]}, "run_times": {"this_property": ["Our DFT code, r²SCAN single point (10 atoms, 4×4×4 k-mesh): 6 s on 4 vCPUs (Intel Xeon Platinum 8488C).", "Our DFT code, HSE06 single point with band energies, 2 runs (10 atoms, 4×4×4 k-mesh, bands at 1 k-point): 9 to 13 s each on 16 vCPUs (AMD EPYC).", "Our DFT code, r²SCAN single point with band energies (10 atoms, 196 k-points, bands at 4 k-points): 11 s on 4 vCPUs (Intel Xeon).", "Our DFT code, r²SCAN DFPT Γ-point phonons, permittivity and Born charges with their ground state (10 atoms, 5×5×5 k-mesh, further k-points of its own for the field's response): 52 s on 4 vCPUs (Intel Xeon 6975P-C).", "pydefect, finite-size charge corrections, 36 runs: 2 to 4 s each on 4 vCPUs, summing to 77 s.", "Its runs, timed or not, include those on the perfect crystal, and the semilocal search for the defect's structures."]}}